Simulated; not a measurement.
{"formula": "Ta2Cr4Zn3N3", "space_group": "C2/c", "property": "electric field gradients and quadrupole couplings", "method": {"name": "r²SCAN", "program": "dft", "known_error": "In our tests on 74 crystals, none a known magnet or with a U, 83 quadrupole couplings lay typically 10% from the measured ones, but small ones can be far off, and in four salts with nearly degenerate d orbitals Fe's Mössbauer splittings were mostly 1.6 to 3 times too large."}, "notes": ["The gradients are for atoms at rest. Vzz is the tensor's principal value of largest size. A coupling is the size of eQVzz/h, for the isotope's tabulated quadrupole moment Q (Stone, IAEA, INDC(NDS)-0833, 2021). A site's number counts its element's sites in the structure's order.", "Spin–orbit coupling is left out, which can move the gradients at and beside Ta. In our tests it moved some heavy elements' by next to nothing, and Bi's in Bi₂Se₃ by over half.", "The gradients are those of the magnetic state, whose order, uneven filling of the orbitals or slight distortion can give a site a gradient or an asymmetry that the structure's symmetry forbids. Where it makes a site's atoms differ, the largest is given. An NQR line leaves out the hyperfine field of that order, which would split it.", "The remaining notes are on the crystal's structure and ground state.", "r²SCAN can give a metal moments that are too large, or that the real one lacks, and can choose the wrong order.", "r²SCAN puts the magnetic metals Cr, Fe and Co too low in energy beside many of their compounds, so this crystal's energy above the hull may be too high."], "caution": "Some of these results are doubtful; see the notes after them.", "structure": {"cell": {"a": 8.673, "b": 5.014, "c": 13.117, "beta": 102.78}, "sites": [["Ta", "8f", 0.0432, 0.0837, 0.8795], ["Cr", "8f", 0.1091, 0.4197, 0.0783], ["Cr", "8f", 0.2227, 0.4146, 0.4216], ["Zn", "4e", 0, 0.4307, 0.25], ["Zn", "8f", 0.2425, 0.1593, 0.2492], ["N", "4c", 0.25, 0.25, 0], ["N", "8f", 0.0784, 0.2352, 0.4999]], "relaxed_in": "r²SCAN", "starting_structure": "a calculated one from the Open Quantum Materials Database"}, "values": {"sites": {"Ta": {"Vzz_1e21_V_per_m2": 3.12, "asymmetry": 0.59, "isotope": "181Ta", "quadrupole_coupling_size_MHz": 239, "highest_NQR_line_MHz": 49.3}, "Cr1": {"Vzz_1e21_V_per_m2": -1.39, "asymmetry": 0.31, "isotope": "53Cr", "quadrupole_coupling_size_MHz": 5.05, "highest_NQR_line_MHz": 2.57}, "Cr2": {"Vzz_1e21_V_per_m2": -1.39, "asymmetry": 0.24, "isotope": "53Cr", "quadrupole_coupling_size_MHz": 5.06, "highest_NQR_line_MHz": 2.55}, "Zn1": {"Vzz_1e21_V_per_m2": -3.76, "asymmetry": 0.08, "isotope": "67Zn", "quadrupole_coupling_size_MHz": 11.1, "highest_NQR_line_MHz": 3.33}, "Zn2": {"Vzz_1e21_V_per_m2": -3.69, "asymmetry": 0.08, "isotope": "67Zn", "quadrupole_coupling_size_MHz": 10.9, "highest_NQR_line_MHz": 3.26}, "N1": {"Vzz_1e21_V_per_m2": -0.89, "asymmetry": 0.95, "Vzz_axis": "at 54° to its shortest bond (to Cr)", "isotope": "14N", "quadrupole_coupling_size_MHz": 0.441, "highest_NQR_line_MHz": 0.435}, "N2": {"Vzz_1e21_V_per_m2": 0.86, "asymmetry": 0.43, "Vzz_axis": "at 90° to its shortest bond (to Cr)", "isotope": "14N", "quadrupole_coupling_size_MHz": 0.427, "highest_NQR_line_MHz": 0.366}}}, "ground_state": {"method": "r²SCAN", "program": "dft", "energy_above_hull_meV_per_atom": 163, "magnetic_order": "antiferromagnetic"}, "notes_on_the_results": {"notes": ["By Löwdin's projections, N1's p orbital along the axis of Vzz holds 1.43 electrons, and the two across it 1.41 each on average; N2's p orbital along the axis of Vzz holds 1.40 electrons, and the two across it 1.42 each on average. These counts move charge from anions to cations, so they compare only between sites with like neighbours, and to about 0.03 electron. In our tests an imbalance of under 0.2 electron followed the gradient poorly.", "At Ta, Cr1, Cr2, Zn1 and Zn2, a coarser mesh of k-points may change the gradient by up to a quarter, or by 0.04 × 10²¹ V/m² where it is small.", "Where the asymmetry is near 1, Vzz's sign and axis say little."]}, "run_times": {"this_property": ["r²SCAN single point with electric field gradients, 2 runs (24 atoms, spin-polarised): 3.4 min (363 k-points) and 9.3 min (672 k-points) on 16 vCPUs (Intel Xeon).", "r²SCAN single point (24 atoms, 363 k-points, spin-polarised): 4.4 min on 16 vCPUs (Intel Xeon).", "Together these used 4.6 vCPU-hours."]}}